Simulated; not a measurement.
{"material": "amorphous Be₀.₉P₀.₁O₁.₁₅ on 4H-SiC", "family": "amorphous insulators on GaN and silicon carbide", "design": {"channel": "4H-SiC", "host": "Be", "guest": "P", "share": 0.1, "nitrogen": 0}, "what": "one periodic stack of amorphous Be₀.₉P₀.₁O₁.₁₅ and 4H-SiC(0001), with two interfaces", "formula": "Be56C120H24O83P6Si120", "method": "Quenched from the melt with the learned potential PET-MAD, and partly relaxed in r²SCAN with the channel's inner planes held. The barriers use this stack's line-up, HSE06 edges for the channel, and dielectric-dependent PBE0 edges for the vibrating glass. The channel is two mirrored halves, whose backs are capped with hydrogen and face each other across a gap.", "check_against_measurements": {"summary": "Barriers for holes were compared with 18 photoemission values from three groups, mostly of simple oxides on GaN. A change of insulator within one group's values was 0.63 eV off, against 1.03 eV for predicting no change, but among the metal oxides alone it was hardly better than predicting no change. Barriers for electrons failed the same check (1.6 eV off, no better than no change), and oxynitrides, the interface's own dipole and the other properties are unchecked.", "properties": {"barrier for holes": {"bar": "missed, with an error in a change of 0.63 eV, where 0.5 was allowed and predicting no change gives 1.03", "least_change_taken_as_resolved": "0.65 eV"}}, "failed": {"barrier for electrons": "an error in a change of 1.63 eV, against a bar of 0.50 and 1.60 for predicting no change"}}, "known_limit": "Against 12 measured cases on GaN and SiC, ten of this method's conduction edges were within about 0.8 eV, as often high as low. MgO's was about 3 eV too low, and that of an oxide of Al and Ti 1.5 eV too high. So a change in the barrier for electrons between insulators was no better than predicting none.", "caveats": ["By our own rule, a cell is partly crystallised if its cations' strongest Bragg peak is over half a perfect crystal's. Glassy ones have 0.15 to 0.4 of it, and some lie between.", "The hybrid's gaps of these glasses can miss those of real films by about 2 eV either way. Silica's is 9.9 eV against a measured 8.9 (Afanas'ev and Stesmans, 2000), and MgO's barriers on GaN are 2.3 eV for holes and 0.1 for electrons, against a measured 1.2 and 2.8 (Supardan and colleagues, 2019)."], "quench_ps": 14.4, "partly_crystallised": false, "strongest_bragg_peak_of_the_cations": 0.261, "barriers_ev": {"electrons": 2.611, "holes": 2.891}, "r2scan_gap_at_one_k_point_ev": 3.082, "largest_force_left_ev_angstrom": 0.082, "structure_from_learned_potential": {"lattice_angstrom": [[9.228, 5.328, 0.0], [-9.228, 5.328, 0.0], [0.0, 0.0, 44.958]], "sites_fractional": [["Si", 0.9984, 0.5009, 0.6083], ["Si", 0.1624, 0.8377, 0.6088], ["Si", 0.9956, 0.011, 0.6111], ["Si", 0.1667, 0.3385, 0.61], ["Si", 0.3231, 0.6709, 0.6124], ["Si", 0.3386, 0.1741, 0.609], ["Si", 0.5068, 0.5099, 0.6099], ["Si", 0.6692, 0.8455, 0.6127], ["Si", 0.5007, 0.0083, 0.6101], ["Si", 0.6703, 0.3414, 0.6061], ["Si", 0.836, 0.6734, 0.6086], ["Si", 0.8326, 0.1742, 0.609], ["C", 0.1628, 0.6702, 0.5951], ["C", 0.3327, 0.0038, 0.5957], ["C", 0.1689, 0.1722, 0.597], ["C", 0.3352, 0.5078, 0.5977], ["C", 0.4964, 0.8365, 0.5987], ["C", 0.5023, 0.3413, 0.5945], ["C", 0.6701, 0.6777, 0.5963], ["C", 0.8305, 0.0067, 0.5955], ["C", 0.6664, 0.1717, 0.5945], ["C", 0.836, 0.5066, 0.5942], ["C", 0.9987, 0.8431, 0.5961], ["C", 0.0011, 0.3362, 0.5946], ["Si", 0.1662, 0.667, 0.5534], ["Si", 0.3333, 0.0004, 0.5536], ["Si", 0.1668, 0.1674, 0.5541], ["Si", 0.3338, 0.5018, 0.5544], ["Si", 0.4991, 0.8334, 0.5548], ["Si", 0.5001, 0.3348, 0.553], ["Si", 0.6673, 0.6693, 0.554], ["Si", 0.8325, 0.0006, 0.5538], ["Si", 0.6665, 0.1668, 0.553], ["Si", 0.8341, 0.5012, 0.5527], ["Si", 0.9995, 0.8354, 0.5538], ["Si", 0.0002, 0.3334, 0.5532], ["C", 0.1667, 0.5, 0.5397], ["C", 0.3333, 0.8333, 0.5397], ["C", 0.1667, 1.0, 0.5397], ["C", 0.3333, 0.3333, 0.5397], ["C", 0.5, 0.6667, 0.5397], ["C", 0.5, 0.1667, 0.5397], ["C", 0.6667, 0.5, 0.5397], ["C", 0.8333, 0.8333, 0.5397], ["C", 0.6667, 1.0, 0.5397], ["C", 0.8333, 0.3333, 0.5397], ["C", 0.0, 0.6667, 0.5397], ["C", 0.0, 0.1667, 0.5397], ["Si", 0.1667, 0.5, 0.4975], ["Si", 0.3333, 0.8333, 0.4975], ["Si", 0.1667, 1.0, 0.4975], ["Si", 0.3333, 0.3333, 0.4975], ["Si", 0.5, 0.6667, 0.4975], ["Si", 0.5, 0.1667, 0.4975], ["Si", 0.6667, 0.5, 0.4975], ["Si", 0.8333, 0.8333, 0.4975], ["Si", 0.6667, 1.0, 0.4975], ["Si", 0.8333, 0.3333, 0.4975], ["Si", 0.0, 0.6667, 0.4975], ["Si", 0.0, 0.1667, 0.4975], ["C", 0.1667, 0.6667, 0.4835], ["C", 0.3333, 0.0, 0.4835], ["C", 0.1667, 0.1667, 0.4835], ["C", 0.3333, 0.5, 0.4835], ["C", 0.5, 0.8333, 0.4835], ["C", 0.5, 0.3333, 0.4835], ["C", 0.6667, 0.6667, 0.4835], ["C", 0.8333, 0.0, 0.4835], ["C", 0.6667, 0.1667, 0.4835], ["C", 0.8333, 0.5, 0.4835], ["C", 0.0, 0.8333, 0.4835], ["C", 0.0, 0.3333, 0.4835], ["Si", 0.1667, 0.6667, 0.4415], ["Si", 0.3333, 0.0, 0.4415], ["Si", 0.1667, 0.1667, 0.4415], ["Si", 0.3333, 0.5, 0.4415], ["Si", 0.5, 0.8333, 0.4415], ["Si", 0.5, 0.3333, 0.4415], ["Si", 0.6667, 0.6667, 0.4415], ["Si", 0.8333, 0.0, 0.4415], ["Si", 0.6667, 0.1667, 0.4415], ["Si", 0.8333, 0.5, 0.4415], ["Si", 0.0, 0.8333, 0.4415], ["Si", 0.0, 0.3333, 0.4415], ["C", 1.0, 0.5, 0.4277], ["C", 0.1667, 0.8333, 0.4277], ["C", 0.0, 0.0, 0.4277], ["C", 0.1667, 0.3333, 0.4277], ["C", 0.3333, 0.6667, 0.4277], ["C", 0.3333, 0.1667, 0.4277], ["C", 0.5, 0.5, 0.4277], ["C", 0.6667, 0.8333, 0.4277], ["C", 0.5, 1.0, 0.4277], ["C", 0.6667, 0.3333, 0.4277], ["C", 0.8333, 0.6667, 0.4277], ["C", 0.8333, 0.1667, 0.4277], ["Si", 1.0, 0.5, 0.3855], ["Si", 0.1667, 0.8333, 0.3855], ["Si", 0.0, 0.0, 0.3855], ["Si", 0.1667, 0.3333, 0.3855], ["Si", 0.3333, 0.6667, 0.3855], ["Si", 0.3333, 0.1667, 0.3855], ["Si", 0.5, 0.5, 0.3855], ["Si", 0.6667, 0.8333, 0.3855], ["Si", 0.5, 1.0, 0.3855], ["Si", 0.6667, 0.3333, 0.3855], ["Si", 0.8333, 0.6667, 0.3855], ["Si", 0.8333, 0.1667, 0.3855], ["C", 0.1667, 0.6667, 0.3715], ["C", 0.3333, 0.0, 0.3715], ["C", 0.1667, 0.1667, 0.3715], ["C", 0.3333, 0.5, 0.3715], ["C", 0.5, 0.8333, 0.3715], ["C", 0.5, 0.3333, 0.3715], ["C", 0.6667, 0.6667, 0.3715], ["C", 0.8333, 0.0, 0.3715], ["C", 0.6667, 0.1667, 0.3715], ["C", 0.8333, 0.5, 0.3715], ["C", 0.0, 0.8333, 0.3715], ["C", 0.0, 0.3333, 0.3715], ["H", 0.1667, 0.6667, 0.3477], ["H", 0.3333, 0.0, 0.3477], ["H", 0.1667, 0.1667, 0.3477], ["H", 0.3333, 0.5, 0.3477], ["H", 0.5, 0.8333, 0.3477], ["H", 0.5, 0.3333, 0.3477], ["H", 0.6667, 0.6667, 0.3477], ["H", 0.8333, 0.0, 0.3477], ["H", 0.6667, 0.1667, 0.3477], ["H", 0.8333, 0.5, 0.3477], ["H", 0.0, 0.8333, 0.3477], ["H", 0.0, 0.3333, 0.3477], ["Si", 0.9985, 0.4991, 0.9997], ["Si", 0.1713, 0.8364, 0.9995], ["Si", 0.0004, 0.0078, 0.998], ["Si", 0.1633, 0.3354, 0.0016], ["Si", 0.3367, 0.6714, 0.9991], ["Si", 0.3289, 0.1659, 0.0014], ["Si", 0.5054, 0.4982, 0.9998], ["Si", 0.6716, 0.8317, 0.0], ["Si", 0.5026, 0.0033, 0.001], ["Si", 0.6634, 0.3293, 0.0014], ["Si", 0.8353, 0.6645, 0.0003], ["Si", 0.8274, 0.1641, 1.0], ["C", 0.1668, 0.6664, 0.0135], ["C", 0.3341, 0.0016, 0.0145], ["C", 0.1654, 0.1687, 0.0146], ["C", 0.3373, 0.5029, 0.0122], ["C", 0.5039, 0.8351, 0.0136], ["C", 0.4977, 0.3315, 0.0145], ["C", 0.6687, 0.6648, 0.0144], ["C", 0.8331, 0.0003, 0.0138], ["C", 0.6655, 0.1669, 0.0154], ["C", 0.8326, 0.4982, 0.014], ["C", 0.0018, 0.8367, 0.0117], ["C", 0.9954, 0.333, 0.0145], ["Si", 0.1667, 0.6665, 0.0557], ["Si", 0.3334, 0.0002, 0.0563], ["Si", 0.166, 0.1666, 0.0563], ["Si", 0.3345, 0.501, 0.0555], ["Si", 0.5009, 0.8337, 0.0558], ["Si", 0.4994, 0.333, 0.0564], ["Si", 0.667, 0.6663, 0.0562], ["Si", 0.8334, 0.0001, 0.0558], ["Si", 0.6665, 0.1666, 0.0567], ["Si", 0.8335, 0.4996, 0.0561], ["Si", 0.0004, 0.8343, 0.0552], ["Si", 0.9986, 0.3332, 0.0562], ["C", 0.1667, 0.5, 0.0699], ["C", 0.3333, 0.8333, 0.0699], ["C", 0.1667, 1.0, 0.0699], ["C", 0.3333, 0.3333, 0.0699], ["C", 0.5, 0.6667, 0.0699], ["C", 0.5, 0.1667, 0.0699], ["C", 0.6667, 0.5, 0.0699], ["C", 0.8333, 0.8333, 0.0699], ["C", 0.6667, 1.0, 0.0699], ["C", 0.8333, 0.3333, 0.0699], ["C", 0.0, 0.6667, 0.0699], ["C", 0.0, 0.1667, 0.0699], ["Si", 0.1667, 0.5, 0.112], ["Si", 0.3333, 0.8333, 0.112], ["Si", 0.1667, 1.0, 0.112], ["Si", 0.3333, 0.3333, 0.112], ["Si", 0.5, 0.6667, 0.112], ["Si", 0.5, 0.1667, 0.112], ["Si", 0.6667, 0.5, 0.112], ["Si", 0.8333, 0.8333, 0.112], ["Si", 0.6667, 1.0, 0.112], ["Si", 0.8333, 0.3333, 0.112], ["Si", 0.0, 0.6667, 0.112], ["Si", 0.0, 0.1667, 0.112], ["C", 0.1667, 0.6667, 0.126], ["C", 0.3333, 0.0, 0.126], ["C", 0.1667, 0.1667, 0.126], ["C", 0.3333, 0.5, 0.126], ["C", 0.5, 0.8333, 0.126], ["C", 0.5, 0.3333, 0.126], ["C", 0.6667, 0.6667, 0.126], ["C", 0.8333, 0.0, 0.126], ["C", 0.6667, 0.1667, 0.126], ["C", 0.8333, 0.5, 0.126], ["C", 0.0, 0.8333, 0.126], ["C", 0.0, 0.3333, 0.126], ["Si", 0.1667, 0.6667, 0.168], ["Si", 0.3333, 0.0, 0.168], ["Si", 0.1667, 0.1667, 0.168], ["Si", 0.3333, 0.5, 0.168], ["Si", 0.5, 0.8333, 0.168], ["Si", 0.5, 0.3333, 0.168], ["Si", 0.6667, 0.6667, 0.168], ["Si", 0.8333, 0.0, 0.168], ["Si", 0.6667, 0.1667, 0.168], ["Si", 0.8333, 0.5, 0.168], ["Si", 0.0, 0.8333, 0.168], ["Si", 0.0, 0.3333, 0.168], ["C", 1.0, 0.5, 0.1819], ["C", 0.1667, 0.8333, 0.1819], ["C", 0.0, 0.0, 0.1819], ["C", 0.1667, 0.3333, 0.1819], ["C", 0.3333, 0.6667, 0.1819], ["C", 0.3333, 0.1667, 0.1819], ["C", 0.5, 0.5, 0.1819], ["C", 0.6667, 0.8333, 0.1819], ["C", 0.5, 1.0, 0.1819], ["C", 0.6667, 0.3333, 0.1819], ["C", 0.8333, 0.6667, 0.1819], ["C", 0.8333, 0.1667, 0.1819], ["Si", 1.0, 0.5, 0.224], ["Si", 0.1667, 0.8333, 0.224], ["Si", 0.0, 0.0, 0.224], ["Si", 0.1667, 0.3333, 0.224], ["Si", 0.3333, 0.6667, 0.224], ["Si", 0.3333, 0.1667, 0.224], ["Si", 0.5, 0.5, 0.224], ["Si", 0.6667, 0.8333, 0.224], ["Si", 0.5, 1.0, 0.224], ["Si", 0.6667, 0.3333, 0.224], ["Si", 0.8333, 0.6667, 0.224], ["Si", 0.8333, 0.1667, 0.224], ["C", 0.1667, 0.6667, 0.238], ["C", 0.3333, 0.0, 0.238], ["C", 0.1667, 0.1667, 0.238], ["C", 0.3333, 0.5, 0.238], ["C", 0.5, 0.8333, 0.238], ["C", 0.5, 0.3333, 0.238], ["C", 0.6667, 0.6667, 0.238], ["C", 0.8333, 0.0, 0.238], ["C", 0.6667, 0.1667, 0.238], ["C", 0.8333, 0.5, 0.238], ["C", 0.0, 0.8333, 0.238], ["C", 0.0, 0.3333, 0.238], ["H", 0.1667, 0.6667, 0.2618], ["H", 0.3333, 0.0, 0.2618], ["H", 0.1667, 0.1667, 0.2618], ["H", 0.3333, 0.5, 0.2618], ["H", 0.5, 0.8333, 0.2618], ["H", 0.5, 0.3333, 0.2618], ["H", 0.6667, 0.6667, 0.2618], ["H", 0.8333, 0.0, 0.2618], ["H", 0.6667, 0.1667, 0.2618], ["H", 0.8333, 0.5, 0.2618], ["H", 0.0, 0.8333, 0.2618], ["H", 0.0, 0.3333, 0.2618], ["Be", 0.0227, 0.7949, 0.7114], ["O", 0.2507, 0.7439, 0.7391], ["O", 0.3187, 0.8211, 0.9187], ["P", 0.3295, 0.026, 0.8041], ["O", 0.5705, 0.8239, 0.8162], ["O", 0.796, 0.5706, 0.7839], ["O", 0.347, 0.7018, 0.9633], ["Be", 0.2944, 0.5014, 0.7703], ["O", 0.6775, 0.6512, 0.8214], ["Be", 0.2272, 0.3017, 0.6733], ["O", 0.8387, 0.6547, 0.6451], ["P", 0.0856, 0.9127, 0.8455], ["O", 0.6373, 0.768, 0.8698], ["O", 0.837, 0.518, 0.8811], ["Be", 0.969, 0.6667, 0.8879], ["Be", 0.6564, 0.3473, 0.701], ["Be", 0.6542, 0.1649, 0.9505], ["O", 0.5105, 0.4074, 0.7897], ["O", 0.1381, 0.3348, 0.9662], ["O", 0.3476, 0.4329, 0.6887], ["Be", 0.2676, 0.4913, 0.7074], ["O", 0.6434, 0.3081, 0.9648], ["O", 0.1431, 0.8251, 0.6447], ["O", 0.8446, 0.8399, 0.7761], ["O", 0.1653, 0.9141, 0.7297], ["O", 0.7213, 0.0828, 0.7972], ["Be", 0.9933, 0.5106, 0.6941], ["O", 0.8017, 0.0163, 0.8482], ["Be", 0.1993, 0.7091, 0.7791], ["O", 0.3228, 0.1741, 0.9646], ["O", 0.9936, 0.8506, 0.8163], ["O", 0.7817, 0.9884, 0.9115], ["Be", 0.8542, 0.0636, 0.663], ["Be", 0.4545, 0.8642, 0.8988], ["Be", 0.3428, 0.1671, 0.6795], ["Be", 0.6343, 0.4783, 0.7662], ["O", 0.8896, 0.6849, 0.733], ["O", 0.3512, 0.5573, 0.7373], ["Be", 0.6904, 0.521, 0.6573], ["Be", 0.6556, 0.179, 0.8015], ["O", 0.7956, 0.1552, 0.9645], ["O", 0.9631, 0.2012, 0.7562], ["O", 0.0504, 0.0222, 0.8588], ["Be", 0.3584, 0.8592, 0.9531], ["O", 0.0489, 0.6773, 0.6887], ["O", 0.3771, 0.1905, 0.6446], ["O", 0.5431, 0.5188, 0.6455], ["O", 0.561, 0.6935, 0.6959], ["P", 0.295, 0.895, 0.7255], ["Be", 0.5476, 0.3589, 0.948], ["Be", 0.1476, 0.4889, 0.6595], ["O", 0.1274, 0.4816, 0.6944], ["O", 0.5057, 0.191, 0.689], ["O", 0.2357, 0.346, 0.7809], ["Be", 0.9296, 0.6304, 0.7619], ["Be", 0.9675, 0.9546, 0.7943], ["O", 0.2075, 0.2322, 0.9217], ["O", 0.0104, 0.1046, 0.8059], ["O", 0.6843, 0.8782, 0.6487], ["O", 0.829, 0.6459, 0.9633], ["Be", 0.6809, 0.6495, 0.9519], ["Be", 0.8112, 0.7124, 0.8012], ["Be", 0.1613, 0.35, 0.9121], ["O", 0.6847, 0.6981, 0.9181], ["O", 0.6792, 0.3455, 0.6433], ["Be", 0.8248, 0.1463, 0.925], ["Be", 0.8847, 0.4779, 0.796], ["O", 0.7328, 0.2583, 0.8617], ["Be", 0.9487, 0.6154, 0.9465], ["Be", 0.8154, 0.1731, 0.7708], ["Be", 0.9564, 0.0675, 0.8391], ["Be", 0.5297, 0.2003, 0.6545], ["Be", 0.3143, 0.6577, 0.9278], ["O", 0.5364, 0.8167, 0.7509], ["O", 0.0337, 0.5946, 0.7771], ["O", 0.1632, 0.3515, 0.6464], ["Be", 0.721, 0.2865, 0.7485], ["O", 0.9765, 0.0343, 0.6462], ["O", 0.6379, 0.4047, 0.8417], ["O", 0.4914, 0.1061, 0.8094], ["O", 0.5709, 0.9787, 0.8799], ["O", 0.7287, 0.1443, 0.7382], ["O", 0.9797, 0.8668, 0.687], ["Be", 0.6027, 0.4842, 0.8184], ["O", 0.2675, 0.8754, 0.7911], ["O", 0.0245, 0.7082, 0.9198], ["O", 0.0052, 0.0379, 0.9626], ["O", 0.5017, 0.0074, 0.9642], ["O", 0.687, 0.8054, 0.9642], ["O", 0.2765, 0.6576, 0.6485], ["O", 0.51, 0.0419, 0.6459], ["Be", 0.5103, 0.5392, 0.6812], ["Be", 0.8831, 0.1475, 0.7251], ["Be", 0.5357, 0.6713, 0.7304], ["O", 0.9948, 0.5033, 0.9622], ["O", 0.2367, 0.0157, 0.9178], ["O", 0.3239, 0.655, 0.7837], ["Be", 0.6073, 0.8372, 0.6806], ["P", 0.5563, 0.6563, 0.895], ["O", 0.2854, 0.1245, 0.7879], ["Be", 0.7396, 0.8652, 0.9318], ["O", 0.1964, 0.154, 0.6853], ["Be", 0.653, 0.1459, 0.8864], ["O", 0.2531, 0.9978, 0.8366], ["O", 0.8269, 0.3809, 0.6921], ["Be", 0.7955, 0.7425, 0.7499], ["O", 0.4619, 0.2712, 0.9203], ["O", 0.6507, 0.4952, 0.6905], ["O", 0.5413, 0.4958, 0.9631], ["P", 0.7768, 0.4153, 0.854], ["O", 0.9908, 0.4726, 0.6447], ["O", 0.1968, 0.5025, 0.9204], ["P", 0.3057, 0.1673, 0.9292], ["O", 0.4411, 0.006, 0.7379], ["O", 0.896, 0.4734, 0.8302], ["Be", 0.7117, 0.9529, 0.8783], ["Be", 0.1793, 0.8467, 0.9263], ["Be", 0.0723, 0.2216, 0.7806], ["O", 0.9097, 0.0856, 0.6961], ["Be", 0.8369, 0.3363, 0.6594], ["O", 0.4686, 0.5037, 0.8868], ["Be", 0.3487, 0.2945, 0.7866], ["O", 0.6389, 0.6134, 0.744], ["O", 0.7754, 0.3143, 0.7812], ["O", 0.9958, 0.2593, 0.9232], ["Be", 0.9865, 0.7587, 0.665], ["Be", 0.4914, 0.0065, 0.6813], ["O", 0.4673, 0.723, 0.9092], ["O", 0.8286, 0.1858, 0.6459], ["Be", 0.2015, 0.7578, 0.6692], ["Be", 0.62, 0.739, 0.8353], ["Be", 0.5834, 0.9842, 0.7309], ["Be", 0.366, 0.7048, 0.7481], ["Be", 0.0277, 0.0299, 0.683], ["Be", 0.0638, 0.1853, 0.946], ["O", 0.5873, 0.9551, 0.6963], ["O", 0.3208, 0.8875, 0.6907], ["O", 0.6701, 0.3909, 0.7372], ["O", 0.0616, 0.7901, 0.8653], ["Be", 0.7189, 0.5534, 0.7215], ["O", 0.703, 0.1875, 0.9182], ["Be", 0.6965, 0.9803, 0.8217], ["Be", 0.0674, 0.4151, 0.9437], ["Be", 0.4954, 0.783, 0.7865], ["O", 0.2016, 0.8456, 0.9638]]}, "structure_after_r2scan": {"lattice_angstrom": [[9.228, 5.328, 0.0], [-9.228, 5.328, 0.0], [0.0, 0.0, 44.958]], "sites_fractional": [["Si", 0.9979, 0.4957, 0.6083], ["Si", 0.1619, 0.8329, 0.6088], ["Si", 0.9957, 0.0051, 0.6106], ["Si", 0.1665, 0.3332, 0.6096], ["Si", 0.3227, 0.6656, 0.6121], ["Si", 0.3382, 0.1695, 0.6089], ["Si", 0.5067, 0.5048, 0.6099], ["Si", 0.6693, 0.8401, 0.6123], ["Si", 0.5002, 0.0031, 0.6098], ["Si", 0.6692, 0.3361, 0.6061], ["Si", 0.8355, 0.668, 0.6087], ["Si", 0.8325, 0.1689, 0.6087], ["C", 0.1625, 0.6661, 0.5951], ["C", 0.3322, 0.9994, 0.5957], ["C", 0.1686, 0.1675, 0.5968], ["C", 0.3352, 0.5034, 0.5976], ["C", 0.4964, 0.8321, 0.5986], ["C", 0.5017, 0.3369, 0.5944], ["C", 0.6697, 0.6731, 0.5963], ["C", 0.8307, 0.0023, 0.5953], ["C", 0.666, 0.1673, 0.5945], ["C", 0.8353, 0.5017, 0.5942], ["C", 0.9984, 0.8381, 0.596], ["C", 0.0009, 0.332, 0.5944], ["Si", 0.166, 0.6662, 0.5535], ["Si", 0.333, 0.9996, 0.5537], ["Si", 0.1668, 0.1666, 0.554], ["Si", 0.334, 0.5012, 0.5545], ["Si", 0.499, 0.8325, 0.5548], ["Si", 0.5, 0.3341, 0.553], ["Si", 0.6674, 0.6686, 0.5541], ["Si", 0.8325, 0.9999, 0.5537], ["Si", 0.6665, 0.1662, 0.553], ["Si", 0.834, 0.5004, 0.5528], ["Si", 0.9993, 0.8344, 0.5538], ["Si", 0.0002, 0.3327, 0.5531], ["C", 0.1667, 0.5, 0.5397], ["C", 0.3333, 0.8333, 0.5397], ["C", 0.1667, 1.0, 0.5397], ["C", 0.3333, 0.3333, 0.5397], ["C", 0.5, 0.6667, 0.5397], ["C", 0.5, 0.1667, 0.5397], ["C", 0.6667, 0.5, 0.5397], ["C", 0.8333, 0.8333, 0.5397], ["C", 0.6667, 1.0, 0.5397], ["C", 0.8333, 0.3333, 0.5397], ["C", 0.0, 0.6667, 0.5397], ["C", 0.0, 0.1667, 0.5397], ["Si", 0.1667, 0.5, 0.4975], ["Si", 0.3333, 0.8333, 0.4975], ["Si", 0.1667, 1.0, 0.4975], ["Si", 0.3333, 0.3333, 0.4975], ["Si", 0.5, 0.6667, 0.4975], ["Si", 0.5, 0.1667, 0.4975], ["Si", 0.6667, 0.5, 0.4975], ["Si", 0.8333, 0.8333, 0.4975], ["Si", 0.6667, 1.0, 0.4975], ["Si", 0.8333, 0.3333, 0.4975], ["Si", 0.0, 0.6667, 0.4975], ["Si", 0.0, 0.1667, 0.4975], ["C", 0.1667, 0.6667, 0.4835], ["C", 0.3333, 0.0, 0.4835], ["C", 0.1667, 0.1667, 0.4835], ["C", 0.3333, 0.5, 0.4835], ["C", 0.5, 0.8333, 0.4835], ["C", 0.5, 0.3333, 0.4835], ["C", 0.6667, 0.6667, 0.4835], ["C", 0.8333, 0.0, 0.4835], ["C", 0.6667, 0.1667, 0.4835], ["C", 0.8333, 0.5, 0.4835], ["C", 0.0, 0.8333, 0.4835], ["C", 0.0, 0.3333, 0.4835], ["Si", 0.1667, 0.6667, 0.4415], ["Si", 0.3333, 0.0, 0.4415], ["Si", 0.1667, 0.1667, 0.4415], ["Si", 0.3333, 0.5, 0.4415], ["Si", 0.5, 0.8333, 0.4415], ["Si", 0.5, 0.3333, 0.4415], ["Si", 0.6667, 0.6667, 0.4415], ["Si", 0.8333, 0.0, 0.4415], ["Si", 0.6667, 0.1667, 0.4415], ["Si", 0.8333, 0.5, 0.4415], ["Si", 0.0, 0.8333, 0.4415], ["Si", 0.0, 0.3333, 0.4415], ["C", 1.0, 0.5, 0.4277], ["C", 0.1667, 0.8333, 0.4277], ["C", 0.0, 0.0, 0.4277], ["C", 0.1667, 0.3333, 0.4277], ["C", 0.3333, 0.6667, 0.4277], ["C", 0.3333, 0.1667, 0.4277], ["C", 0.5, 0.5, 0.4277], ["C", 0.6667, 0.8333, 0.4277], ["C", 0.5, 1.0, 0.4277], ["C", 0.6667, 0.3333, 0.4277], ["C", 0.8333, 0.6667, 0.4277], ["C", 0.8333, 0.1667, 0.4277], ["Si", 1.0, 0.5, 0.3855], ["Si", 0.1667, 0.8333, 0.3855], ["Si", 0.0, 0.0, 0.3855], ["Si", 0.1667, 0.3333, 0.3855], ["Si", 0.3333, 0.6667, 0.3855], ["Si", 0.3333, 0.1667, 0.3855], ["Si", 0.5, 0.5, 0.3855], ["Si", 0.6667, 0.8333, 0.3855], ["Si", 0.5, 1.0, 0.3855], ["Si", 0.6667, 0.3333, 0.3855], ["Si", 0.8333, 0.6667, 0.3855], ["Si", 0.8333, 0.1667, 0.3855], ["C", 0.1667, 0.6667, 0.3715], ["C", 0.3333, 0.0, 0.3715], ["C", 0.1667, 0.1667, 0.3715], ["C", 0.3333, 0.5, 0.3715], ["C", 0.5, 0.8333, 0.3715], ["C", 0.5, 0.3333, 0.3715], ["C", 0.6667, 0.6667, 0.3715], ["C", 0.8333, 0.0, 0.3715], ["C", 0.6667, 0.1667, 0.3715], ["C", 0.8333, 0.5, 0.3715], ["C", 0.0, 0.8333, 0.3715], ["C", 0.0, 0.3333, 0.3715], ["H", 0.1667, 0.6667, 0.3477], ["H", 0.3333, 0.0, 0.3477], ["H", 0.1667, 0.1667, 0.3477], ["H", 0.3333, 0.5, 0.3477], ["H", 0.5, 0.8333, 0.3477], ["H", 0.5, 0.3333, 0.3477], ["H", 0.6667, 0.6667, 0.3477], ["H", 0.8333, 0.0, 0.3477], ["H", 0.6667, 0.1667, 0.3477], ["H", 0.8333, 0.5, 0.3477], ["H", 0.0, 0.8333, 0.3477], ["H", 0.0, 0.3333, 0.3477], ["Si", 0.9988, 0.4966, 0.9998], ["Si", 0.1713, 0.8338, 0.9993], ["Si", 0.9998, 0.0052, 0.9981], ["Si", 0.1627, 0.3324, 0.0014], ["Si", 0.3363, 0.6685, 0.9991], ["Si", 0.3279, 0.1633, 0.0013], ["Si", 0.5048, 0.4956, 0.9998], ["Si", 0.6714, 0.8294, 1.0], ["Si", 0.5016, 0.0003, 0.001], ["Si", 0.6633, 0.3269, 0.0011], ["Si", 0.8358, 0.6627, 0.0004], ["Si", 0.8269, 0.1612, 1.0], ["C", 0.1667, 0.6643, 0.0135], ["C", 0.3336, 0.9996, 0.0144], ["C", 0.1653, 0.1667, 0.0146], ["C", 0.3367, 0.5002, 0.0121], ["C", 0.5036, 0.8326, 0.0135], ["C", 0.4974, 0.3289, 0.0144], ["C", 0.6685, 0.6626, 0.0143], ["C", 0.8327, 0.998, 0.0139], ["C", 0.6652, 0.1647, 0.0153], ["C", 0.8324, 0.4959, 0.0139], ["C", 0.0021, 0.8348, 0.0117], ["C", 0.9953, 0.3306, 0.0144], ["Si", 0.1666, 0.6661, 0.0556], ["Si", 0.3333, 0.9999, 0.0561], ["Si", 0.1659, 0.1663, 0.0562], ["Si", 0.3344, 0.5005, 0.0554], ["Si", 0.501, 0.8333, 0.0557], ["Si", 0.4992, 0.3325, 0.0563], ["Si", 0.6669, 0.6659, 0.0561], ["Si", 0.8332, 0.9997, 0.0557], ["Si", 0.6663, 0.1662, 0.0565], ["Si", 0.8332, 0.499, 0.056], ["Si", 0.0005, 0.834, 0.0551], ["Si", 0.9984, 0.3327, 0.0561], ["C", 0.1667, 0.5, 0.0699], ["C", 0.3333, 0.8333, 0.0699], ["C", 0.1667, 1.0, 0.0699], ["C", 0.3333, 0.3333, 0.0699], ["C", 0.5, 0.6667, 0.0699], ["C", 0.5, 0.1667, 0.0699], ["C", 0.6667, 0.5, 0.0699], ["C", 0.8333, 0.8333, 0.0699], ["C", 0.6667, 1.0, 0.0699], ["C", 0.8333, 0.3333, 0.0699], ["C", 0.0, 0.6667, 0.0699], ["C", 0.0, 0.1667, 0.0699], ["Si", 0.1667, 0.5, 0.112], ["Si", 0.3333, 0.8333, 0.112], ["Si", 0.1667, 1.0, 0.112], ["Si", 0.3333, 0.3333, 0.112], ["Si", 0.5, 0.6667, 0.112], ["Si", 0.5, 0.1667, 0.112], ["Si", 0.6667, 0.5, 0.112], ["Si", 0.8333, 0.8333, 0.112], ["Si", 0.6667, 1.0, 0.112], ["Si", 0.8333, 0.3333, 0.112], ["Si", 0.0, 0.6667, 0.112], ["Si", 0.0, 0.1667, 0.112], ["C", 0.1667, 0.6667, 0.126], ["C", 0.3333, 0.0, 0.126], ["C", 0.1667, 0.1667, 0.126], ["C", 0.3333, 0.5, 0.126], ["C", 0.5, 0.8333, 0.126], ["C", 0.5, 0.3333, 0.126], ["C", 0.6667, 0.6667, 0.126], ["C", 0.8333, 0.0, 0.126], ["C", 0.6667, 0.1667, 0.126], ["C", 0.8333, 0.5, 0.126], ["C", 0.0, 0.8333, 0.126], ["C", 0.0, 0.3333, 0.126], ["Si", 0.1667, 0.6667, 0.168], ["Si", 0.3333, 0.0, 0.168], ["Si", 0.1667, 0.1667, 0.168], ["Si", 0.3333, 0.5, 0.168], ["Si", 0.5, 0.8333, 0.168], ["Si", 0.5, 0.3333, 0.168], ["Si", 0.6667, 0.6667, 0.168], ["Si", 0.8333, 0.0, 0.168], ["Si", 0.6667, 0.1667, 0.168], ["Si", 0.8333, 0.5, 0.168], ["Si", 0.0, 0.8333, 0.168], ["Si", 0.0, 0.3333, 0.168], ["C", 1.0, 0.5, 0.1819], ["C", 0.1667, 0.8333, 0.1819], ["C", 0.0, 0.0, 0.1819], ["C", 0.1667, 0.3333, 0.1819], ["C", 0.3333, 0.6667, 0.1819], ["C", 0.3333, 0.1667, 0.1819], ["C", 0.5, 0.5, 0.1819], ["C", 0.6667, 0.8333, 0.1819], ["C", 0.5, 1.0, 0.1819], ["C", 0.6667, 0.3333, 0.1819], ["C", 0.8333, 0.6667, 0.1819], ["C", 0.8333, 0.1667, 0.1819], ["Si", 1.0, 0.5, 0.224], ["Si", 0.1667, 0.8333, 0.224], ["Si", 0.0, 0.0, 0.224], ["Si", 0.1667, 0.3333, 0.224], ["Si", 0.3333, 0.6667, 0.224], ["Si", 0.3333, 0.1667, 0.224], ["Si", 0.5, 0.5, 0.224], ["Si", 0.6667, 0.8333, 0.224], ["Si", 0.5, 1.0, 0.224], ["Si", 0.6667, 0.3333, 0.224], ["Si", 0.8333, 0.6667, 0.224], ["Si", 0.8333, 0.1667, 0.224], ["C", 0.1667, 0.6667, 0.238], ["C", 0.3333, 0.0, 0.238], ["C", 0.1667, 0.1667, 0.238], ["C", 0.3333, 0.5, 0.238], ["C", 0.5, 0.8333, 0.238], ["C", 0.5, 0.3333, 0.238], ["C", 0.6667, 0.6667, 0.238], ["C", 0.8333, 0.0, 0.238], ["C", 0.6667, 0.1667, 0.238], ["C", 0.8333, 0.5, 0.238], ["C", 0.0, 0.8333, 0.238], ["C", 0.0, 0.3333, 0.238], ["H", 0.1667, 0.6667, 0.2618], ["H", 0.3333, 0.0, 0.2618], ["H", 0.1667, 0.1667, 0.2618], ["H", 0.3333, 0.5, 0.2618], ["H", 0.5, 0.8333, 0.2618], ["H", 0.5, 0.3333, 0.2618], ["H", 0.6667, 0.6667, 0.2618], ["H", 0.8333, 0.0, 0.2618], ["H", 0.6667, 0.1667, 0.2618], ["H", 0.8333, 0.5, 0.2618], ["H", 0.0, 0.8333, 0.2618], ["H", 0.0, 0.3333, 0.2618], ["Be", 0.0226, 0.7786, 0.7113], ["O", 0.2549, 0.7249, 0.7376], ["O", 0.3214, 0.8162, 0.9184], ["P", 0.3347, 0.0049, 0.8032], ["O", 0.5766, 0.8028, 0.8153], ["O", 0.7983, 0.5502, 0.7837], ["O", 0.3471, 0.6966, 0.9632], ["Be", 0.2961, 0.4795, 0.7697], ["O", 0.6839, 0.6309, 0.8223], ["Be", 0.2252, 0.2879, 0.6726], ["O", 0.8385, 0.6463, 0.6452], ["P", 0.0909, 0.8889, 0.8446], ["O", 0.6372, 0.7537, 0.8696], ["O", 0.8457, 0.5001, 0.8803], ["Be", 0.9751, 0.6499, 0.8875], ["Be", 0.6546, 0.3319, 0.7006], ["Be", 0.6515, 0.1575, 0.9504], ["O", 0.5133, 0.388, 0.7899], ["O", 0.1375, 0.33, 0.966], ["O", 0.348, 0.4184, 0.688], ["Be", 0.2677, 0.4756, 0.707], ["O", 0.6423, 0.3031, 0.9645], ["O", 0.1421, 0.8175, 0.6448], ["O", 0.8465, 0.819, 0.7763], ["O", 0.1658, 0.8939, 0.7302], ["O", 0.7267, 0.0637, 0.7966], ["Be", 0.9938, 0.4973, 0.6938], ["O", 0.8068, 0.9962, 0.8475], ["Be", 0.2012, 0.6877, 0.7791], ["O", 0.3166, 0.1675, 0.9645], ["O", 0.9992, 0.8264, 0.8155], ["O", 0.7834, 0.9801, 0.9112], ["Be", 0.8515, 0.0494, 0.6621], ["Be", 0.4561, 0.8537, 0.8983], ["Be", 0.3411, 0.1559, 0.6795], ["Be", 0.6355, 0.4577, 0.766], ["O", 0.8902, 0.6658, 0.7328], ["O", 0.3526, 0.5374, 0.7369], ["Be", 0.6909, 0.5086, 0.6571], ["Be", 0.6597, 0.1587, 0.801], ["O", 0.7934, 0.1493, 0.9645], ["O", 0.9651, 0.1803, 0.7556], ["O", 0.0528, 0.9957, 0.8581], ["Be", 0.3584, 0.8535, 0.9528], ["O", 0.049, 0.664, 0.6882], ["O", 0.3765, 0.184, 0.6446], ["O", 0.5445, 0.5104, 0.6454], ["O", 0.5633, 0.6798, 0.6957], ["P", 0.2958, 0.8766, 0.7252], ["Be", 0.5473, 0.3548, 0.9479], ["Be", 0.1474, 0.4786, 0.6592], ["O", 0.1278, 0.4677, 0.6941], ["O", 0.5043, 0.1806, 0.689], ["O", 0.2383, 0.3237, 0.7803], ["Be", 0.9307, 0.6099, 0.7614], ["Be", 0.9725, 0.9317, 0.7939], ["O", 0.2044, 0.2248, 0.9212], ["O", 0.0161, 0.0821, 0.8053], ["O", 0.6861, 0.8704, 0.6485], ["O", 0.8307, 0.644, 0.9633], ["Be", 0.6812, 0.645, 0.9524], ["Be", 0.8151, 0.6914, 0.8014], ["Be", 0.1566, 0.3425, 0.9117], ["O", 0.6849, 0.6894, 0.9183], ["O", 0.6775, 0.3376, 0.6434], ["Be", 0.8219, 0.1367, 0.9252], ["Be", 0.8886, 0.4576, 0.7955], ["O", 0.7454, 0.2408, 0.8616], ["Be", 0.9497, 0.612, 0.9467], ["Be", 0.8187, 0.154, 0.7702], ["Be", 0.9618, 0.0456, 0.8386], ["Be", 0.5278, 0.1913, 0.6545], ["Be", 0.3143, 0.6498, 0.9278], ["O", 0.5378, 0.7975, 0.7506], ["O", 0.0362, 0.5746, 0.7762], ["O", 0.1628, 0.3418, 0.6461], ["Be", 0.721, 0.2673, 0.7481], ["O", 0.9761, 0.0219, 0.6459], ["O", 0.6471, 0.3829, 0.8409], ["O", 0.4959, 0.0838, 0.809], ["O", 0.5725, 0.965, 0.8787], ["O", 0.7294, 0.1254, 0.7378], ["O", 0.9783, 0.8531, 0.6877], ["Be", 0.6089, 0.4639, 0.8185], ["O", 0.2728, 0.8542, 0.7904], ["O", 0.0251, 0.6997, 0.9194], ["O", 0.0028, 0.0333, 0.9627], ["O", 0.4999, 0.0024, 0.9641], ["O", 0.6874, 0.8012, 0.9641], ["O", 0.2752, 0.649, 0.6484], ["O", 0.5097, 0.0338, 0.6458], ["Be", 0.5105, 0.5258, 0.6806], ["Be", 0.8829, 0.1295, 0.7246], ["Be", 0.5386, 0.6546, 0.73], ["O", 0.9945, 0.4988, 0.9622], ["O", 0.2346, 0.009, 0.9178], ["O", 0.3253, 0.6341, 0.7832], ["Be", 0.6095, 0.824, 0.6803], ["P", 0.5565, 0.6454, 0.8952], ["O", 0.2915, 0.1033, 0.7869], ["Be", 0.7424, 0.8585, 0.9318], ["O", 0.1938, 0.1407, 0.6854], ["Be", 0.6539, 0.1305, 0.8859], ["O", 0.2579, 0.9765, 0.8356], ["O", 0.8278, 0.3668, 0.6921], ["Be", 0.7967, 0.7236, 0.75], ["O", 0.4594, 0.2641, 0.9206], ["O", 0.6513, 0.4811, 0.6904], ["O", 0.5417, 0.4919, 0.9631], ["P", 0.7869, 0.3963, 0.8535], ["O", 0.9902, 0.4637, 0.6446], ["O", 0.1945, 0.4961, 0.9201], ["P", 0.3028, 0.1607, 0.9292], ["O", 0.4412, 0.9882, 0.7378], ["O", 0.9053, 0.4527, 0.8295], ["Be", 0.7142, 0.9398, 0.8776], ["Be", 0.1794, 0.84, 0.926], ["Be", 0.0752, 0.1986, 0.7798], ["O", 0.906, 0.0691, 0.6954], ["Be", 0.8382, 0.3253, 0.6593], ["O", 0.4698, 0.4925, 0.8873], ["Be", 0.3518, 0.2729, 0.7861], ["O", 0.64, 0.5958, 0.744], ["O", 0.778, 0.295, 0.7807], ["O", 0.9924, 0.2527, 0.9232], ["Be", 0.9857, 0.7482, 0.6649], ["Be", 0.4901, 0.9907, 0.6805], ["O", 0.4671, 0.7123, 0.9091], ["O", 0.8284, 0.1761, 0.6457], ["Be", 0.2009, 0.7461, 0.6684], ["Be", 0.6253, 0.7201, 0.8353], ["Be", 0.583, 0.9672, 0.7304], ["Be", 0.3677, 0.6849, 0.7478], ["Be", 0.0252, 0.0155, 0.6827], ["Be", 0.0626, 0.1802, 0.9461], ["O", 0.585, 0.9392, 0.6958], ["O", 0.3206, 0.8751, 0.6901], ["O", 0.6698, 0.3723, 0.7371], ["O", 0.0709, 0.7672, 0.8642], ["Be", 0.7195, 0.5368, 0.7213], ["O", 0.6961, 0.1723, 0.918], ["Be", 0.7026, 0.9598, 0.8208], ["Be", 0.0668, 0.4102, 0.9437], ["Be", 0.4979, 0.7632, 0.786], ["O", 0.2011, 0.8395, 0.9636]]}, "definitions": "The barrier for holes is the channel's valence edge less the insulator's, and that for electrons is the insulator's conduction edge less the channel's. By our own rule, the glass's valence edge passes over one filled level for every 20 anions, which in oxides usually puts it 0.2 to 0.7 eV under the highest, and with nitrogen can put it further. Its conduction edge passes over up to as many empty levels that are spread over fewer than ten atoms.", "run_times": ["r²SCAN and HSE06 on the channel's crystal (8 atoms): 8 s on 16 vCPUs (Intel Xeon).", "melt, quench and vibrations of the glass with PET-MAD, 6 runs (139 atoms): 3,218 to 3,987 s each on 4 vCPUs (AMD EPYC).", "r²SCAN relaxation of the glass in the DFT code, 6 runs (139 atoms): 128 to 317 s each on 16 vCPUs (Intel Xeon).", "levels of the glass in the DFT code, once with HSE06 and twice with dielectric-dependent PBE0, 6 runs (139 atoms): 158 to 400 s each on 16 vCPUs (AMD EPYC, Intel Xeon).", "melt and quench of the insulator on the channel with PET-MAD, 10 runs (313 atoms): 1,181 to 5,265 s each on 16 vCPUs (AMD EPYC, Intel Xeon).", "r²SCAN relaxation of the stack in the DFT code, 10 runs (409 atoms): 209 to 501 s each on 16 vCPUs (Intel Xeon)."]}